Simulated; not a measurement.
{"formula": "SmTbS3", "space_group": "Pnma", "property": "effective masses", "method": {"name": "r²SCAN without spin–orbit coupling or phonons, as the bare bands' conductivity masses, averaged over each edge's carriers at 300 K", "program": "Our DFT code and BoltzTraP2 26.3.1", "known_error": "We have no test with 4f electrons in the core, and in our tests against HSE06 with spin–orbit coupling, r²SCAN's mean masses were 8% off for the electrons of 12 semiconductors and 13% off for the holes of nine, which were mostly too light."}, "notes": ["A carrier's mass is the harmonic mean over directions.", "The distance to the next band is the least at one k-point, among the states within 0.1 eV of the edge.", "Real 4f levels, which are left out, can lie within the gap, and then take the place of a band edge.", "Coordinates of k are in the reciprocal axes of the conventional cell.", "The remaining notes are on the crystal's structure and ground state.", "Sm and Tb are calculated as trivalent, with their 4f electrons held in the core, so those moments and levels are left out. Their PAW files are pslibrary's, regenerated with an added f projector that was set by agreement with VASP.", "Sm's empty 4f level may really lie below the conduction band, and narrow the gap."], "structure": {"cell": {"a": 7.369, "b": 3.954, "c": 15.342}, "sites": [["Sm", "4c", 0.1427, 0.25, 0.2028], ["Tb", "4c", 0.2671, 0.25, 0.9567], ["S", "4c", 0.0109, 0.25, 0.3935], ["S", "4c", 0.1493, 0.25, 0.7828], ["S", "4c", 0.3752, 0.25, 0.5651]], "relaxed_in": "r²SCAN", "starting_structure": "a calculated one from the Alexandria database"}, "values": {"electron_mass_mₑ": 0.39, "electron_masses_by_direction_mₑ": {"along b": 0.37, "along c": 0.39, "along a": 0.43}, "electron_density_of_states_mass_mₑ": 0.39, "effective_density_of_conduction_states_at_300_K_per_cm3": 6e+18, "conduction_bottom_at": "Γ", "distance_to_the_next_conduction_band_eV": 0.63, "hole_mass_mₑ": 0.89, "hole_masses_by_direction_mₑ": {"along a": 0.71, "along c": 0.98, "along b": 1.1}, "hole_density_of_states_mass_mₑ": 2.4, "effective_density_of_valence_states_at_300_K_per_cm3": 9.1e+19, "valence_top_at": "near k = (0.41, 0, 0.03)", "distance_to_the_next_valence_band_eV": 0.0}, "ground_state": {"method": "r²SCAN", "program": "our DFT code", "energy_above_hull_meV_per_atom": 0, "magnetic_order_without_4f_moments": "none"}, "notes_on_the_results": {"notes": ["The valence band comes within 0.02 eV of its top at Γ too.", "The remaining notes are on the crystal's structure and ground state.", "At its size, the gap in r²SCAN is typically 20 to 40% too narrow, by our tests, and can be under half the real one."]}, "run_times": {"this_property": ["Our DFT code, r²SCAN single point with band energies, 6 runs (20 atoms, 24 k-points): from 16 s (bands at 32 k-points) to 54 s (bands at 320 k-points) on 16 vCPUs (Intel Xeon), summing to 3.0 min.", "Our DFT code, r²SCAN single point with band energies (20 atoms, 24 k-points, bands at 1 k-point): 17 s on 4 vCPUs (Intel Xeon).", "BoltzTraP2, band interpolation and Boltzmann transport (20 atoms, 8 bands, 598 irreducible k-points): 14 s on 4 vCPUs (AMD EPYC).", "Together these used 50 vCPU-minutes."]}}